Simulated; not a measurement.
{"formula": "NaH", "space_group": "Fm-3m", "property": "relaxed structure and ground state", "method": {"name": "r²SCAN+rVV10", "program": "dft", "in_general": "The crystal is relaxed with density functional theory in a plane-wave PAW code, using r²SCAN+rVV10, with spin. That is r²SCAN, a meta-GGA functional, with the nonlocal rVV10 term for dispersion forces. DFT starts from a learned potential's guess (PET-MAD or PET-OMat) where that lies near the starting structure, and from the starting structure too where the guess goes far. A few collinear magnetic orders are tried wherever a moment survives, and the relaxation keeps the starting symmetry unless such an order lowers it. All this is at 0 K, for perfectly ordered crystals, without zero-point energy, spin–orbit coupling or a Hubbard U."}, "structure": {"cell": {"a": 4.778}, "sites": [["Na", "4a", 0, 0, 0], ["H", "4b", 0.5, 0.5, 0.5]], "relaxed_in": "r²SCAN+rVV10", "starting_structure": "a measured one from the Crystallography Open Database", "before_relaxation": {"space_group": "Fm-3m", "cell": {"a": 4.88}, "sites": [["Na", "4a", 0, 0, 0], ["H", "4b", 0.5, 0.5, 0.5]]}}, "values": {"volume_Å3_per_atom": 13.63, "density_g_per_cm3": 1.46, "formation_energy_eV_per_atom": -0.3, "cohesive_energy_eV_per_atom": 2.03, "band_gap_eV": 4.37, "least_direct_gap_eV": 5.25, "magnetic_order": "none"}, "measured": ["Measured at an unlisted temperature: a = 4.880 Å (Wyckoff, Crystal Structures, volume 1, 1963; COD 9008680). The relaxed volume is 6.1% smaller."], "notes_on_the_results": {"notes": ["Relaxed NaH: space group Fm-3m, 2 atoms in the primitive cell, 13.63 Å³ per atom, 1.46 g/cm³", "Neighbours: Na has 6 H at 2.39 Å [NaH₆ octahedron]. H has 6 Na at 2.39 Å. The shortest Na–Na distance is 3.38 Å.", "Formation energy: −0.300 eV per atom, from bcc Na (space group Im-3m) and H₂ molecules.", "Cohesive energy: 2.03 eV per atom, from free atoms. The elements' own are Na 1.13, H 2.34.", "Magnetism: no moments survive from a start with parallel spins.", "Band gap (r²SCAN+rVV10): 4.37 eV, indirect, from W to L. The least direct gap is 5.25 eV, at L."]}, "run_times": {"this_calculation": ["r²SCAN+rVV10 single point, 2 runs (2 atoms): 1 s (11×11×11 k-mesh) and 3 s (7×7×7 k-mesh, spin-polarised) on 4 vCPUs (Intel Xeon).", "r²SCAN+rVV10 relaxation (2 atoms, 7×7×7 k-mesh, 3 steps): 2 s on 4 vCPUs (Intel Xeon).", "r²SCAN+rVV10 single point with band energies, 2 runs (2 atoms, 7×7×7 k-mesh): 1 s (bands at 74 k-points) and 1 s (bands at 6 k-points) on 4 vCPUs (Intel Xeon).", "Together these used 32 vCPU-seconds."]}}